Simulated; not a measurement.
{"formula": "LaYO3", "space_group": "Imma", "property": "large polarons", "method": {"name": "r²SCAN, by Fröhlich's model and Feynman's solution of it, from the band masses, the Born charges and the vibrations at Γ", "program": "dft", "known_error": "In our tests on six simple semiconductors and halides, the electrons' coupling lay within 20% of the value that follows from measurements in five (listed by Devreese, arXiv:cond-mat/0004497) and was half of it in CuCl (whose measured phonon we took from memory), and holes, edges of d or f bands and compounds of Pb, Bi or Po weren't tested."}, "notes": ["The remaining notes are on the crystal's structure and ground state.", "The gap in r²SCAN is typically 20 to 30% too narrow, by our tests."], "caution": "Some of these results are doubtful; see the notes after them.", "values": {"electron_frohlich_coupling": null, "electron_polaron_binding_meV": null, "electron_polaron_mass_m_e": null, "hole_frohlich_coupling": null, "hole_polaron_binding_meV": null, "hole_polaron_mass_m_e": null, "mean_longitudinal_polar_phonon_meV": null}, "structure": {"cell": {"a": 6.009, "b": 8.673, "c": 5.939}, "sites": [["La", "4e", 0, 0.25, 0.47], ["Y", "4a", 0, 0, 0], ["O", "4e", 0, 0.25, 0.8606], ["O", "8g", 0.25, 0.0808, 0.25]], "relaxed_in": "r²SCAN", "starting_structure": "a calculated one from the Alexandria database"}, "ground_state": {"method": "r²SCAN", "program": "dft", "energy_above_hull_meV_per_atom": 53, "magnetic_order": "none"}, "notes_on_the_results": {"notes": ["A vibration at Γ is imaginary, at 59i cm⁻¹, so the crystal would distort. That vibration's kinetic energy is 72% O and 22% La. The model can't be solved with that vibration. ε∞, which doesn't depend on the vibrations, is 4.25.", "The remaining notes are on the crystal's structure and ground state.", "Another structure of this formula, one from the Materials Project in space group Pnma, lies 37 meV per atom below the crystal."]}, "run_times": {"this_property": ["r²SCAN DFPT Γ-point phonons, permittivity and Born charges with their ground state (10 atoms, 72 k-points, further k-points of its own for the field's response): 17 s on 16 vCPUs (Intel Xeon).", "r²SCAN single point with band energies, 4 runs (10 atoms, 72 k-points): from 9 s (bands at 31 k-points) to 13 s (bands at 56 k-points) on 4 vCPUs (Intel Xeon), summing to 44 s.", "Together these used 7.5 vCPU-minutes."]}}